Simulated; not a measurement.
{"formula": "YMo2SbO9", "space_group": "C2/c", "property": "point defect", "of": {"defect": "Mg on Y's site", "site": ["Y", "4e", 0, 0.6714, 0.25]}, "method": {"name": "r²SCAN supercell at one k-point, searched from several starting structures in PBEsol, corrected for its size, and set against HSE06's band edges", "program": "VASP 6.6.1, with our DFT code for the band edges and the permittivity, and pydefect 0.10.1 for the correction", "known_error": "Twenty-four acceptors' levels were 0.26 eV from measured ones on average, and mostly too deep; formation energies were 0.5 eV off for Schottky and Frenkel pairs, nearly all in halides, and a like calculation of neutral oxygen vacancies was 0.8 eV off."}, "notes": ["Charges from +1 to −1 were calculated, in a supercell of 52 atoms whose images lie 9.6 Å apart. There, at one mean-value k-point, away from Γ, VASP relaxed twelve defect structures with PBEsol, and then, with r²SCAN, the best at each charge that the defect held. A relaxation stops, often at its first step in the second functional, once it is predicted to gain under 4 meV more in the first or 8 meV in the second, and that gain is counted. One that runs out of steps may have up to 50 meV left. The size correction (after Kumagai and Oba) uses a static permittivity of 9.2 to 13.6 by axis. Of two sites it is on the one that is lowest at a charge of −1, by 0.11 eV in PBEsol. Its other charges were started only there, and on another site its levels may differ.", "Only the nearest neighbours are listed, so longer bonds may be left out.", "The remaining notes are on the crystal's structure and ground state.", "In a wide-gap oxide of Ti, V, Nb, Ta, Mo or W, the gap in r²SCAN is typically 0 to 15% below the measured edge of absorption, by our tests."], "caution": "Some of these results are doubtful; see the notes after them.", "values": {"stable_charges": null, "transition_levels": null, "formation_energy_with_fermi_level_at_valence_band_top_eV": null, "formation_energy_with_fermi_level_in_mid_gap_eV": null}, "structure": {"cell": {"a": 12.914, "b": 14.119, "c": 10.712, "beta": 123.86}, "sites": [["Y", "4e", 0, 0.1258, 0.25], ["Y", "4e", 0, 0.6714, 0.25], ["Mo", "8f", 0.1533, 0.1067, 0.0267], ["Mo", "8f", 0.2464, 0.1879, 0.6957], ["Sb", "8f", 0.135, 0.4822, 0.5343], ["O", "8f", 0.0182, 0.4416, 0.6011], ["O", "8f", 0.0806, 0.0147, 0.899], ["O", "8f", 0.0831, 0.2141, 0.9341], ["O", "8f", 0.1176, 0.263, 0.2729], ["O", "8f", 0.1343, 0.0883, 0.176], ["O", "8f", 0.1402, 0.1648, 0.5046], ["O", "8f", 0.1791, 0.269, 0.7549], ["O", "8f", 0.1876, 0.4085, 0.9231], ["O", "8f", 0.2133, 0.4232, 0.2013]], "relaxed_in": "r²SCAN", "starting_structure": "a calculated one from the Materials Project"}, "ground_state": {"method": "r²SCAN", "program": "our DFT code", "energy_above_hull_meV_per_atom": 0, "magnetic_order": "none"}, "notes_on_the_results": {"notes": ["The band edges are HSE06's, by our DFT code, 4.2 eV apart. Aligned by the mean electrostatic potential, HSE06's valence-band top lies 0.44 eV below r²SCAN's, and its conduction-band bottom 0.36 eV above r²SCAN's, whose gap is 3.43 eV with the supercell's settings. These values leave out spin–orbit coupling, which hardly changes the ground state's gap. Unless it is said below, a deep level stays put while those edges move, so its depth changes by that edge's shift.", "The defect's levels aren't settled, since at a charge of +1 the whole cell rearranged. Started from the same rearrangement, the perfect supercell gains nothing that matters in PBEsol, so the rearrangement is the defect's own, and reaches too far for this cell.", "The study goes on without counting those runs of the defect, so none of the numbers below is settled. As the Fermi level rises through the gap, the defect's charge goes from 0 to −1. (0/−1) lies 1.10 eV above the valence-band top and 3.12 eV below the conduction-band bottom: its hole traps itself on and around one Sb (one with 4 O neighbours). That comes from the closed shell's own orbital, counted from the band edge, which avoids the self-interaction that spreads such a carrier. This level moves with that edge, so HSE06's shift is no part of its depth. In our tests a carrier that spreads this far over its neighbours came out 0.2 to 0.3 eV too deep in a cell of the usual size.", "At a charge of −1, it has 7 O at 2.16 to 2.47 Å, where Y had 8 O at 2.30 to 2.43 Å (of which 1 O is now 2.78 Å away). At a charge of 0 the defect has the trapped hole. 30% of its orbital is on one Sb, with 41% in all on three O nearby. The Sb's 4 bonds to O, of 1.97 to 2.23 Å, shorten by between 0.04 and 0.18 Å. The Sb moves 0.21 Å relative to those neighbours.", "Formation energy, not settled: 1.62 eV with the Fermi level in mid-gap (2.63 eV at the valence-band top and −0.49 eV at the conduction-band bottom), under the conditions of growth that favour the defect most, with chemical potentials, counted from the elements at 0 K, of −4.70 eV for Mg and −7.82 eV for Y, in equilibrium with solid Y₂Mo₃O₁₂ (structure by analogy), solid MgMoO₄ from the Materials Project, solid MgSb₂O₆ from the Materials Project and solid Mo₁₀Sb₂O₃₁ from the Materials Project. Where the energy is below zero, the defect would form until it had moved the Fermi level.", "At a charge of 0 the defect can capture an electron from the conduction-band bottom, which frees 3.12 eV. Its luminescence isn't settled, since its levels aren't, so these numbers are only for information. The atoms then move, by 3.9 amu^½ Å in mass-weighted distance, and give 0.97 eV to phonons, so the emission peaks at 2.15 eV. Of that relaxation, 0.35 eV is the correction for the cell's size, mostly for the ions' polarisation beyond it. The motion and its forces are only those within the cell. By the forces that set off that motion, the phonons' mean energy is 62 meV, and so the Huang–Rhys factor is 16. That makes the band 0.58 eV wide at half its height in the cold, and 0.63 eV at 300 K. The two states' parabolas cross 1.2 eV up, which is the classical barrier to capture without light. Any error in HSE06's gap passes into these energies.", "At a charge of +1 at least one starting structure didn't settle, or rearranged the whole cell, and is left out.", "These further numbers aren't settled. Another state at a charge of +1 isn't counted, since the whole cell rearranged. If it is counted, then by r²SCAN's own states, at +1 and −1, without the trapped one, (+1/−1) lies 1.01 eV above the valence-band top."]}, "run_times": {"this_property": ["Our DFT code, r²SCAN single point (52 atoms, 18 k-points): 14 s on 16 vCPUs (AMD EPYC).", "Our DFT code, HSE06 single point with band energies (52 atoms, 8 k-points, bands at 2 k-points): 4.5 min on 32 vCPUs (AMD EPYC).", "Our DFT code, r²SCAN single point with band energies (52 atoms, 3×3×3 k-mesh, bands at 4 k-points): 19 s on 16 vCPUs (AMD EPYC).", "Our DFT code, r²SCAN DFPT Γ-point phonons, permittivity and Born charges with their ground state (52 atoms, 18 k-points, further k-points of its own for the field's response): 5.3 min on 16 vCPUs (AMD EPYC).", "pydefect, finite-size charge corrections, 22 runs: 2 to 3 s each on 4 vCPUs, summing to 45 s.", "Its runs, timed or not, include those on the perfect crystal, and any on an element, but not those behind its hull of competing phases."]}}